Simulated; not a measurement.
{"formula": "La6YIn5", "space_group": "Cmmm", "property": "relaxed structure and formation energy", "method": {"name": "r²SCAN", "program": "dft", "known_error": "On alloys and other crystals with few anions or none in our tests, it missed measured formation enthalpies by 0.05 eV per atom and volumes by 1.5% on average. Its competing phases and elements may have used any of our builds. Put on one zero, their energies agreed within 0.13 meV per atom in nine of ten, but about one magnetic run in fifty ended in another state."}, "notes": ["A learned potential took the relaxation's first steps, and DFT finished it. No distortion of lower symmetry was looked for, except any that an order of spins or orbitals brings, so the crystal may be unstable against one.", "The hull is built from a list of measured and predicted phases of these elements, in the same method. Most of those were relaxed by a learned potential and then loosely by DFT, which in a few left the potential's cell as it was.", "In our tests the cohesive energies of 22 transition metals missed by 0.4 eV per atom on average, and a compound carries its elements' errors in proportion.", "The states at the Fermi level are averaged over about 0.1 eV.", "A label such as La1 counts that element's sites, in the structure's order.", "The formation energy is relative to double hcp La, hcp Y (ferromagnetic in r²SCAN, unlike the real metal; the moments lower that metal by about 40 meV per Y atom) and tetragonal In.", "Our list of phases has no other structure of this formula, so none was compared.", "r²SCAN can give a metal moments that are too large, or that the real one lacks, and can choose the wrong order."], "values": {"formation_energy_eV_per_atom": -0.52, "energy_above_hull_meV_per_atom": 71, "cohesive_energy_eV_per_atom": 3.83, "band_gap_eV": 0.0, "states_at_fermi_level_per_eV_per_atom": 0.72, "unenhanced_sommerfeld_coefficient_mJ_per_K2_per_mol_of_atoms": 1.7, "density_g_per_cm3": 6.54, "volume_Å3_per_atom": 31.66, "magnetic_order": "ferromagnetic", "kind_of_order_is_decided_in_this_method": true, "net_moment_μB_per_formula_unit": 1.58, "dimensions_of_bonding": 3, "is_polar": false, "nearest_neighbours_Å": {"La–In": 3.33, "Y–In": 3.49}, "neighbours": {"La1": "6 In (4 at 3.33 and 2 at 3.42 Å), 2 Y at 3.55 Å and 4 La at 3.90 Å", "La2": "7 In at 3.38 to 3.67 Å, 4 La (2 at 3.51 and 2 at 3.90 Å) and 1 Y at 3.64 Å", "Y": "4 In at 3.49 Å and 8 La (4 at 3.55 and 4 at 3.64 Å) [cuboctahedron]", "In1": "8 La (4 at 3.33 and 4 at 3.67 Å)", "In2": "8 La (2 at 3.33, 4 at 3.47 and 2 at 3.67 Å) and 2 Y at 3.49 Å", "In3": "8 La (2 at 3.38, 2 at 3.42 and 4 at 3.46 Å)"}, "shortest_distances_of_other_pairs_Å": {"In–In": 3.75}, "lowest_mixture_of_other_formulas": [{"formula": "La5In3", "space_group": "I4/mcm", "share_of_atoms": 0.556, "formation_energy_eV_per_atom": -0.547, "structure_is_by_analogy": true}, {"formula": "La2Y3In4", "space_group": "P2_1/c", "share_of_atoms": 0.25, "formation_energy_eV_per_atom": -0.635, "structure_is_by_analogy": true}, {"formula": "LaIn", "space_group": "I4/mmm", "share_of_atoms": 0.194, "formation_energy_eV_per_atom": -0.66, "structure_is_from": "our own calculations"}], "energy_above_that_mixture_meV_per_atom": 71}, "structure": {"cell": {"a": 5.222, "b": 16.279, "c": 8.939}, "sites": [["La", "4k", 0, 0, 0.2688], ["La", "8n", 0, 0.3222, 0.2473], ["Y", "2b", 0.5, 0, 0], ["In", "2c", 0.5, 0, 0.5], ["In", "4i", 0, 0.1419, 0], ["In", "4j", 0, 0.1674, 0.5]], "relaxed_in": "r²SCAN", "before_relaxation": {"source": "a calculated one from the Alexandria database", "space_group": "Cmmm", "cell": {"a": 5.217, "b": 16.094, "c": 8.988}, "sites": [["La", "4k", 0, 0, 0.2681], ["La", "8n", 0, 0.3244, 0.2492], ["Y", "2b", 0.5, 0, 0], ["In", "2c", 0.5, 0, 0.5], ["In", "4i", 0, 0.1448, 0], ["In", "4j", 0, 0.1684, 0.5]]}}, "run_times": {"relaxation_and_ground_state": ["The learned potential PET-MAD, first guess at the structure, which DFT may not use (12 atoms): 12 s on 4 vCPUs (AMD EPYC).", "r²SCAN single point, 2 runs (12 atoms): 33 s (144 k-points, light settings) and 47 s (24 k-points, spin-polarised) on 4 vCPUs (Intel Xeon).", "r²SCAN single point, 14 runs (spin-polarised): from 10 s (12 atoms, 160 k-points, light settings) to 2.8 min (48 atoms, 80 k-points) on 16 vCPUs (AMD EPYC), summing to 11 min.", "r²SCAN relaxation, 2 runs (spin-polarised, 6 steps): 29 s (12 atoms, 120 k-points) and 42 s (24 atoms, 60 k-points) on 16 vCPUs (AMD EPYC).", "r²SCAN single point with band energies (12 atoms, 320 k-points, bands at 118 k-points, spin-polarised): 54 s on 16 vCPUs (AMD EPYC).", "Together these used 3.5 vCPU-hours."]}}